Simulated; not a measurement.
{"formula": "Zr6OsCl15", "space_group": "Im-3m", "property": "band gap", "method": {"name": "HSE06, without phonons or spin–orbit coupling", "program": "The DFT code, with its own PAW data", "known_error": "We have no test on such magnets, and in our tests on 44 magnetic insulators of 3d metals HSE06 missed the measured gap by 0.7 eV on average."}, "notes": ["In our tests on eight semiconductors of Ru or Ir, HSE06's gaps were 0.3 eV wider than measured on average, and r²SCAN's were the nearer in six.", "HSE06 with spin–orbit coupling isn't set up here for magnets.", "Spin–orbit coupling, which is left out, may change this gap.", "The remaining notes are on the crystal's structure and ground state.", "Without a U, r²SCAN+rVV10 can turn an insulating oxide or halide with moments into a metal.", "r²SCAN+rVV10 can give a metal moments that are too large, or that the real one lacks, and can choose the wrong order."], "caution": "The crystal's structure or ground state is in some doubt; see the notes after the results.", "values": {"band_gap_eV": 0.13, "gap_type": null, "least_direct_gap_eV": null, "band_gap_with_spin_orbit_eV": null}, "structure": {"cell": {"a": 10.304}, "sites": [["Zr", "12e", 0.2467, 0, 0], ["Os", "2a", 0, 0, 0], ["Cl", "6b", 0, 0.5, 0.5], ["Cl", "24h", 0, 0.2491, 0.2491]], "relaxed_in": "r²SCAN+rVV10", "starting_structure": "a guess, made by putting other elements into another crystal's structure, and relaxing or resizing it with learned potentials"}, "ground_state": {"method": "r²SCAN+rVV10", "program": "dft", "energy_above_hull_meV_per_atom": 4, "band_gap_eV": 0.0, "band_gap_with_spin_orbit_eV": 0.0, "magnetic_order": "ferromagnetic", "kind_of_order_is_decided_in_this_method": false}, "notes_on_the_results": {"notes": ["By itself the majority spin has a gap of 1.73 eV, and the minority spin one of 0.13.", "The band edges were sought over the whole zone, but the least direct gap wasn't.", "HSE06's state is the lowest that the DFT code found in a search among other orbitals, spin states and valences, in the ground state's cell and magnetic order.", "It lies 4.2 meV per atom below the state that HSE06 reaches without a search, which has no gap.", "Its electrons have less symmetry than the structure, which wasn't relaxed in that state.", "A distortion would probably widen the gap.", "The search can miss a lower state, and doesn't try orders of the charges or orbitals that need a larger cell.", "The gap is from a k-mesh of 27 points, and is 2% narrower on one of 64.", "The remaining notes are on the crystal's structure and ground state.", "The magnetic order is undecided, since the lowest states are too close to rank with confidence.", "The ground state's Fermi level lies about 0.2 eV below a gap of about 1.1 eV, with 1 hole between them for every 22 atoms."]}, "run_times": {"this_property": ["HSE06 single point (22 atoms, 3×3×3 k-mesh, spin-polarised): 29 s on 16 vCPUs (Intel Xeon).", "HSE06 search for a lower state of the electrons (22 atoms, 3×3×3 k-mesh, spin-polarised): 14 min on 16 vCPUs (Intel Xeon).", "HSE06 single point with a search for the band edges (22 atoms, 3×3×3 k-mesh, spin-polarised): 24 s on 16 vCPUs (Intel Xeon).", "HSE06 single point with a search for the band edges, on a denser k-mesh (22 atoms, 4×4×4 k-mesh, spin-polarised): 72 s on 16 vCPUs (Intel Xeon).", "Together these used 4.4 vCPU-hours."]}}